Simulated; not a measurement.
{"formula": "Na2CaThSe4", "space_group": "P2/m", "property": "spin–orbit splittings at the band edges", "method": {"name": "r²SCAN with spin–orbit coupling", "program": "dft", "known_error": "In our tests on 11 semiconductors with no atom heavier than tellurium, r²SCAN's split-off energies were typically 5% under the measured ones (in Carrier and Wei, arXiv:cond-mat/0403409), while its gaps are usually too narrow, and its spin splittings have had only one test against measurement (Sakano et al., arXiv:1205.3005)."}, "notes": ["The bands, and so the gap, were made self-consistent with spin–orbit coupling, with no atom moved.", "The crystal has an inversion, which with time reversal keeps every level twofold, so no band's spins are split.", "The remaining notes are on the crystal's structure and ground state.", "The gap in r²SCAN+rVV10 is typically 20 to 30% too narrow, by our tests."], "values": {"r²SCAN_gap_without_the_coupling_eV": 2.34, "r²SCAN_gap_with_the_coupling_eV": 2.27, "valence_top_at": "Γ", "conduction_bottom_at": "Γ", "valence_spin_splitting_meV": 0, "valence_spin_splitting_coefficient_α_eV_Å": 0, "conduction_spin_splitting_meV": 0, "conduction_spin_splitting_coefficient_α_eV_Å": 0}, "structure": {"cell": {"a": 7.284, "b": 4.262, "c": 7.259, "beta": 109.34}, "sites": [["Na", "1a", 0, 0, 0], ["Na", "1e", 0.5, 0.5, 0], ["Ca", "1f", 0, 0.5, 0.5], ["Th", "1g", 0.5, 0, 0.5], ["Se", "2m", 0.2513, 0, 0.7356], ["Se", "2n", 0.2588, 0.5, 0.261]], "relaxed_in": "r²SCAN+rVV10", "starting_structure": "a calculated one from the Alexandria database"}, "ground_state": {"method": "r²SCAN+rVV10", "program": "dft", "energy_above_hull_meV_per_atom": 12, "magnetic_order": "none"}, "notes_on_the_results": {"notes": ["Without the coupling, neither edge is a threefold level that lies clear of the other bands, so no split-off energy is given."]}, "run_times": {"this_property": ["r²SCAN single point, 2 runs (8 atoms): 9 s (200 k-points) and 10 s (48 k-points) on 4 vCPUs.", "r²SCAN single point with band energies, 4 runs (8 atoms, 48 k-points): from 6 s (bands at 15 k-points) to 24 s (bands at 115 k-points) on 4 vCPUs, summing to 47 s.", "r²SCAN+SOC single point with band energies (8 atoms, 48 k-points, with a search for the band edges over many further k-points): 13 s on 16 vCPUs (Intel Xeon).", "Together these used 7.9 vCPU-minutes."]}}